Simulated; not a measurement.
{"formula": "TbMn6Sn6", "space_group": "P6/mmm", "property": "orbital make-up of the electronic states", "method": {"name": "r²SCAN, with Löwdin's projections of the states", "program": "our DFT code", "known_error": "In our tests on 61 crystals, our DFT code and VASP agreed within 0.05 eV on a centre and 1 point on a share nine times in ten, but another choice of orbitals often changes a share by 10 to 60% of itself, and typically moves a centre by 0.1 eV, or by 0.3 for an early metal's d and 0.7 for a metal's p."}, "notes": ["Our DFT code projects the states on free atoms' orbitals, made orthogonal by Löwdin's method, and our own script averages over energy, so counts and shares are approximate.", "A shell's centre is the mean energy of the middle 80% of its filled states, over all its element's atoms, and its marks are the means around their 10% and 90% points. Its count includes its share of the bonds, so a formally empty shell has one too.", "Energies are from the Fermi level, and states are counted down to −12 eV, or −17 for Tb 5d, Sn 5s and Sn 5p. A shell may have gaps between its marks, so its centre is a mean and needn't be a level. Weight in a distant band can pull a mark far out, and the centre too.", "Densities of states are of both spins, and are converged to about 5%, except beside narrow peaks and in dips. Those at the Fermi level are averaged over about 0.1 eV, so beside a steep edge they take in its tail.", "The rest of the states lies in shells that aren't named, such as most elements' outer s, or in no orbital, as between the atoms. Most metals' empty p shells aren't projected on, so their neighbours' counts and shares take in part of that weight.", "The d shell of Tb is wide enough to take in part of the neighbours' states, so its weight in the filled states and at the Fermi level can be too high.", "These states are calculated without spin–orbit coupling, which would split Sn 5p.", "The remaining notes are on the crystal's structure and ground state.", "Tb is calculated as trivalent, with its 4f electrons held in the core, so their moment and levels are left out. Its PAW file is pslibrary's, regenerated with an added f projector that was set by agreement with VASP.", "The ground state's values with spin–orbit coupling are our DFT code's without it, plus the changes that VASP finds in r²SCAN, since our DFT code can't add it with our PAW files that hold 4f electrons in the core.", "r²SCAN can give a metal moments that are too large, or that the real one lacks, and can choose the wrong order.", "r²SCAN's large moments on Mn made several metals' volumes over 5% too large in our tests."], "caution": "The crystal's structure or ground state is in some doubt; see the notes after the results.", "values": {"filled_shells": {"Tb 5d": {"electrons_per_atom": 2.5, "centre_eV": -2.51, "lower_mark_eV": -7.3, "upper_mark_eV": -0.4}, "Mn 3d": {"electrons_per_atom": 5.7, "centre_eV": -3.0, "lower_mark_eV": -4.4, "upper_mark_eV": -1.1}, "Sn 5s": {"electrons_per_atom": 1.5, "centre_eV": -7.73, "lower_mark_eV": -10.1, "upper_mark_eV": -3.0}, "Sn 5p": {"electrons_per_atom": 3.0, "centre_eV": -3.25, "lower_mark_eV": -6.9, "upper_mark_eV": -0.9}}, "states_at_the_fermi_level_per_eV_per_atom": 0.62, "mean_states_per_eV_per_atom_in_ranges_from_the_fermi_level": {"−1.5 to 0 eV": 0.55, "−0.3 to 0 eV": 0.46, "0 to 0.3 eV": 0.92, "0 to 1.5 eV": 0.61}, "shares_at_the_fermi_level_percent": {"Mn 3d": 57, "Sn 5p": 22, "Tb 5d": 8, "Sn 5s": 4, "the rest": 9}, "states_at_the_fermi_level_per_eV_per_atom_of_its_element": {"Tb 5d": 0.66, "Mn 3d": 0.77, "Sn 5s": 0.06, "Sn 5p": 0.29}}, "structure": {"cell": {"a": 5.685, "c": 9.143}, "sites": [["Tb", "1a", 0, 0, 0], ["Mn", "6i", 0.5, 0, 0.2469], ["Sn", "2c", "1/3", "2/3", 0], ["Sn", "2d", "1/3", "2/3", 0.5], ["Sn", "2e", 0, 0, 0.3358]], "relaxed_in": "r²SCAN", "starting_structure": "a measured one from the Crystallography Open Database"}, "ground_state": {"method": "r²SCAN", "program": "our DFT code", "energy_above_hull_meV_per_atom": 5, "magnetic_order_without_4f_moments": "ferromagnetic", "kind_of_order_is_decided_in_this_method": false}, "notes_on_the_results": {"notes": ["Within 1.5 eV of the Fermi level the density of states, per eV and atom and averaged over about 0.1 eV, is highest (1.00) at +0.20 eV. It stays above half of that from −0.08 to +0.47 eV. Within 1.5 eV of the Fermi level it is lowest (0.31) at +0.70 eV.", "The remaining notes are on the crystal's structure and ground state.", "Its volume ends 7% larger than in the measured structure from which it began, which is beyond the usual error.", "The magnetic order is undecided, since the lowest states are too close to rank with confidence."]}, "run_times": {"this_property": ["Our DFT code, r²SCAN single point with density of states (13 atoms, 196 k-points, 1,352-point k-mesh for the density of states, spin-polarised): 43 s on 16 vCPUs (AMD EPYC)."]}}